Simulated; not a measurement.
{"formula": "Sr2BN2I", "space_group": "P2_1/m", "property": "band gap under pressure", "method": {"name": "r²SCAN, from cells of slightly less and more volume with the shape and atoms relaxed, at 0 K", "program": "dft", "known_error": "In our tests of r²SCAN on nine mostly stiff crystals without moments, the gap's dE/d ln V was on average 1.0 eV from the measured one and its dE/dP 7 meV per GPa, though a soft crystal's error per GPa can be many times that."}, "notes": ["The slopes leave out spin–orbit coupling, which can change them.", "The remaining notes are on the crystal's structure and ground state.", "The gap in r²SCAN is typically 20 to 30% too narrow, by our tests."], "values": {"gap_slope_with_pressure_meV_per_GPa": 84.8, "gap_slope_with_log_volume_eV": -3.04, "least_direct_gap_slope_with_log_volume_eV": -3.55, "hydrostatic_bulk_modulus_GPa": 35.8}, "structure": {"cell": {"a": 10.323, "b": 4.225, "c": 13.294, "beta": 91.24}, "sites": [["Sr", "2e", 0.0756, 0.25, 0.4038], ["Sr", "2e", 0.1944, 0.25, 0.8842], ["Sr", "2e", 0.6044, 0.25, 0.3259], ["Sr", "2e", 0.6483, 0.25, 0.8699], ["B", "2e", 0.1613, 0.25, 0.6474], ["B", "2e", 0.5836, 0.25, 0.1043], ["N", "2e", 0.053, 0.25, 0.5904], ["N", "2e", 0.2694, 0.25, 0.7056], ["N", "2e", 0.4776, 0.25, 0.1606], ["N", "2e", 0.6955, 0.25, 0.0549], ["I", "2e", 0.0792, 0.25, 0.1419], ["I", "2e", 0.6529, 0.25, 0.5966]], "relaxed_in": "r²SCAN", "starting_structure": "a measured one from the Crystallography Open Database"}, "ground_state": {"method": "r²SCAN", "program": "dft", "energy_above_hull_meV_per_atom": 0, "band_gap_eV": 3.03, "band_gap_with_spin_orbit_eV": 3.03, "magnetic_order": "none"}, "notes_on_the_results": {"notes": ["With 2% less and more volume (steps of 0.02 in ln V), and the shape and atoms relaxed, the pressure changes by +0.75 and −0.68 GPa, which is a bulk modulus of 35.8 GPa. Each 1% of volume changes a by 0.33%, b by 0.22% and c by 0.45%, and the angles too.", "The r²SCAN gap changes by +61 meV when squeezed and by −60 meV when stretched, so dE/d ln V is −3.04 eV and dE/dP is 84.8 meV per GPa.", "The least direct gap changes by +73 meV when squeezed and by −69 meV when stretched, so its dE/d ln V is −3.55 eV and its dE/dP is 99.1 meV per GPa."]}, "run_times": {"this_property": ["r²SCAN relaxation in a fixed cell, 7 runs (24 atoms, 72 k-points): from 19 s (3 steps) to 37 s (5 steps) on 16 vCPUs, summing to 3.4 min.", "r²SCAN single point with band energies, 3 runs (24 atoms, 20 k-points, bands at 51 k-points): 15 to 19 s each on 16 vCPUs (AMD EPYC), summing to 52 s.", "Together these used 68 vCPU-minutes."]}}